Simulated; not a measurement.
{"formula": "K2In2Te3", "space_group": "C2/m", "property": "refractive index and optical absorption", "method": {"name": "r²SCAN+rVV10 by independent particles, moved to HSE06's gap, without excitons, local fields, phonons or spin–orbit coupling", "program": "dft", "known_error": "In our tests on 54 crystals with direct gaps over 1.2 eV, it missed the refractive index measured below the gap by 3% on average, while Abbe numbers were about a quarter too high, and absorption near the edge was often only half the measured."}, "notes": ["If p, d or f levels of Te form a band edge, spin–orbit coupling mixes them, which can shrink the spread between polarisations.", "The onsets share the error of HSE06's gap. In our tests on 150 semiconductors to which it gave 1 to 4 eV, HSE06 missed the measured gap by 0.3 eV on average, and was up to about 1 eV too narrow in ionic ones.", "Coordinates of k are in the reciprocal axes of the conventional cell.", "The remaining notes are on the crystal's structure and ground state.", "The gap in r²SCAN+rVV10 is typically 20 to 30% too narrow, by our tests."], "caution": "Some of these results are doubtful; see the notes after them.", "structure": {"cell": {"a": 7.885, "b": 13.646, "c": 10.042, "beta": 105.11}, "sites": [["K", "2a", 0, 0, 0], ["K", "2d", 0, 0.5, 0.5], ["K", "4g", 0, 0.3356, 0], ["In", "8j", 0.0472, 0.1671, 0.6427], ["Te", "4i", 0.2511, 0, 0.7571], ["Te", "8j", 0.2462, 0.1672, 0.2408]], "relaxed_in": "r²SCAN+rVV10", "starting_structure": "a calculated one, made by putting other elements into a structure from the Materials Project or the Crystallography Open Database and relaxing it with the learned potential PET-OMat"}, "values": {"refractive_index_at_long_wavelengths": 2.54, "electronic_permittivity": 6.46, "refractive_index_at_589_nm": 2.97, "refractive_index_at_589_nm_by_polarisation": {"along a": 2.96, "along b": 2.96, "perpendicular to the ab plane": 3.0}, "birefringence_at_long_wavelengths": 0.057, "birefringence_at_589_nm": 0.048, "abbe_number": null, "onset_of_direct_absorption_at_1_per_μm_eV": 1.79, "onset_above_band_gap_eV": 0.17, "onset_of_direct_absorption_at_10_per_μm_eV": 2.46, "direct_absorption_at_589_nm_per_μm": 2.1, "efficiency_of_an_ideal_solar_cell_0.5_μm_thick_by_direct_absorption_percent": 24.5}, "ground_state": {"method": "r²SCAN+rVV10", "program": "dft", "energy_above_hull_meV_per_atom": 0, "magnetic_order": "none"}, "notes_on_the_results": {"notes": ["Every transition is moved up by 0.30 eV, which makes the least direct gap 1.63 eV, as in HSE06. That is also its band gap.", "The transition across r²SCAN+rVV10's least direct gap, at the zone-boundary point k = (0, 0, 0.5), is allowed: its Kane energy 2|p|²/m is 1.40 eV, as a mean over polarisations.", "Some polarisation reaches 1 per μm at 1.65 eV, and at 2.23 eV all of them do, a spread of 0.58 eV. The first polarisation lies perpendicular to the ab plane and the last along b, 90° apart.", "Up to 9 eV, the mean ε₂, smoothed by 0.1 eV, has peaks of 4.8 at 2.8 eV, 9.4 at 4.1 eV and 11 at 5.1 eV.", "Light of 589 nm lies above the direct gap, so the index there is the real part of a complex one, which we haven't tested and which can change fast with the wavelength. The mean index rises by 0.3843 from 656 to 486 nm, for an Abbe number of 5.1, which doesn't count, since the crystal absorbs at or near those wavelengths.", "Sunlight (AM1.5G) offers 24.7 mA/cm² above the band gap of 1.63 eV, of which a film 500 nm thick on a mirror, with no reflection at its front, absorbs 20.1. With only the radiative loss of a perfect absorber with that gap, a film's efficiency would be 24.5%.", "Spin–orbit coupling, which is left out, narrows the least direct gap by 0.12 eV, and may move the onsets by as much."]}, "run_times": {"this_property": ["HSE06 single point with band energies (14 atoms, 30 k-points, bands at 5 k-points): 86 s on 32 vCPUs (AMD EPYC).", "r²SCAN+rVV10 single point with independent-particle optics (14 atoms, 36 k-points, 180 bands, k·p interpolation between the k-points): 98 s on 4 vCPUs (AMD EPYC 9R45).", "r²SCAN+rVV10 single point with independent-particle optics (14 atoms, 36 k-points, 1 k-point for the optics, 25 empty bands): 73 s on 4 vCPUs (Intel Xeon 6975P-C).", "Together these used 57 vCPU-minutes."]}}